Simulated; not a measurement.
{"formula": "As2Se3", "space_group": "C2/m", "property": "a dopant's or impurity's charge states, levels and formation energy", "of": {"defect": "H on Se's site", "site": ["Se", "4i", 0.2728, 0, 0.3345]}, "series": ["Guests on Se's site in As2Se3 (C2/m)", "H on Se's site in different crystals"], "results": {"r²SCAN+rVV10": {"method": {"name": "r²SCAN+rVV10 supercell at one k-point, searched from several starting structures in PBEsol, corrected for its size, and set against HSE06's band edges, with the energies of the states that are stable or nearly so from a larger supercell of 100 atoms at four k-points", "program": "VASP 6.6.1 for the supercells and the alignment of the band edges, and our DFT code for the host's permittivities, gap in HSE06 and competing phases, with our own scripts for the search, the relaxations and the size correction", "known_error": "As it's run here, 16 levels of single donors were 0.12 eV from measured ones on average, or 39% of their mean depth. It gave no value for 4 more, which may be the harder ones. For impurities of all sorts it missed our pass mark in Ge, since it lacked over a fifth of the levels and it often mistook the change from one guest to another: 29 levels were 24% of the gap off on average, and mostly too high. The tests of the method as it's run here weren't blind: the calculation, and our rules for which values count, were refined after results on those cases had been seen, though nothing was fitted to them. With earlier builds and no larger supercell, a blind test missed our pass mark on 20 donors, whose depths were 0.15 eV from measured ones on average (75% of the mean depth). Formation energies were checked only for 8 interstitial 3d metals in Si, and were 0.43 eV (16%) from measured ones on average, and mostly too low.", "formation_energies": "They are VASP's, all raised by 0.01 eV, which is our DFT code's difference from it on single points at a charge of +1, each with its own elements. That is because VASP's PAW files here are lighter."}, "values": {"host_band_gap_in_HSE06_eV": 1.06, "stable_charges": [1, -1], "transition_levels": [{"charges": "+1/-1", "above_valence_band_eV": 0.59, "below_conduction_band_eV": 0.47}], "formation_energy_with_fermi_level_at_valence_band_top_eV": {"+1": 0.83, "-1": 2.01}, "formation_energy_with_fermi_level_in_mid_gap_eV": 1.36, "growth_for_these_energies": {"favours_the_defect": "most", "chemical_potentials_from_elements_at_0_K_eV": {"H": -0.71, "Se": -0.2}, "in_equilibrium_with": ["elemental As", "H₂ gas at 1000 K and 1 bar"]}}, "bader_charges": {"method": "Bader's partition of r²SCAN+rVV10's density in our DFT code, on VASP's structures and spins, in units of e. They are usually much smaller than formal charges.", "by_the_cell's_charge": {"+1": {"guest": -0.24, "atom_that_it_replaces": -0.42, "nearest_neighbours": [{"element": "As", "count": 1, "mean_charge": 0.66, "in_the_perfect_crystal": 0.54}]}, "−1": {"guest": -0.25, "atom_that_it_replaces": -0.42, "nearest_neighbours": [{"element": "As", "count": 1, "mean_charge": 0.64, "in_the_perfect_crystal": 0.54}]}}}, "second_code": {"method": "Our DFT code repeated the stable states in r²SCAN+rVV10 as single points on VASP's structures and spins, with its own PAW files and its own energies of the elements. It then searched each for a lower electronic state, with the spin free and the atoms held. The structures, the band edges, any change in a larger supercell and any hydrogen-like estimate are taken from the first calculation, so those aren't checked.", "levels_above_valence_band": {"(+1/−1)": {"VASP_eV": 0.59, "dft_eV": 0.58, "difference_as_percent_of_the_gap": -0.6}}, "formation_energy_from_the_elements_in_mid_gap": {"VASP_eV": 0.85, "dft_eV": 0.86, "difference_as_percent": 1.2}, "search_by_charge": {"+1": "It found no state more than 0.05 eV lower.", "−1": "It found no state more than 0.05 eV lower."}}}, "HSE06": {"method": {"name": "HSE06 supercell at one k-point, with the atoms relaxed from where r²SCAN+rVV10 left them after a search in PBEsol, and corrected for its size, with r²SCAN+rVV10's changes of energy in a larger supercell of 100 atoms at four k-points", "program": "Our DFT code, after the semilocal runs in VASP 6.6.1, with our own scripts for the search, the relaxations and the size correction", "known_error": "As it's run here, 19 levels of single donors were 0.10 eV from measured ones on average, or 32% of their mean depth. It gave no value for 1 more, which may be the harder ones. For impurities of all sorts it missed our pass mark in Ge, since it lacked over a fifth of the levels and it often mistook the change from one guest to another: 30 levels were 24% of the gap off on average, and mostly too high. The tests of the method as it's run here weren't blind: the calculation, and our rules for which values count, were refined after results on those cases had been seen, though nothing was fitted to them. With an earlier build of VASP, no larger supercell and the atoms held, a blind test missed our pass mark on 20 donors, whose depths were 0.13 eV from measured ones on average (59% of the mean depth)."}, "values": {"host_band_gap_eV": 1.02, "stable_charges": [1, -1], "transition_levels": [{"charges": "+1/-1", "above_valence_band_eV": 0.56, "below_conduction_band_eV": 0.46}]}}, "DD-RSH-CAM": {"method": {"name": "DD-RSH-CAM supercell at one k-point, with the atoms relaxed from where r²SCAN+rVV10 left them after a search in PBEsol, and corrected for its size, with r²SCAN+rVV10's changes of energy in a larger supercell of 100 atoms at four k-points", "program": "Our DFT code, after the semilocal runs in VASP 6.6.1, with our own scripts for the search, the relaxations and the size correction", "known_error": "As it's run here, 20 levels of single donors were 0.15 eV from measured ones on average, or 50% of their mean depth, and mostly too deep. For impurities of all sorts it missed our pass mark in Ge, since it lacked over a fifth of the levels and it often mistook the change from one guest to another: 30 levels were 23% of the gap off on average, and mostly too high. The tests of the method as it's run here weren't blind: the calculation, and our rules for which values count, were refined after results on those cases had been seen, though nothing was fitted to them. With an earlier build of VASP, no larger supercell and the atoms held, a blind test missed our pass mark on 17 donors, whose depths were 0.19 eV from measured ones on average (79% of the mean depth)."}, "values": {"host_band_gap_eV": 0.94, "stable_charges": [1, -1], "transition_levels": [{"charges": "+1/-1", "above_valence_band_eV": 0.57, "below_conduction_band_eV": 0.36}]}}}, "agreement": "The functionals r²SCAN+rVV10, HSE06 and DD-RSH-CAM agree that this defect can turn positive (a donor level) or negative (an acceptor level), and that it is stable at a charge of +1 and −1. A level counts here however deep it is, and needn't dope the crystal. The one level that can be compared is (+1/−1): r²SCAN+rVV10, HSE06 and DD-RSH-CAM put it 56%, 55% and 61% of the way up their gaps, and differ by 6% of the gap. These results aren't independent: the hybrids start from r²SCAN+rVV10's structures and spins, or from each other's, and try no other charge, and r²SCAN+rVV10 takes HSE06's band edges.", "formation_energy_from_the_elements_in_mid_gap": {"about": "The guest comes from its element at 0 K, and any atom that it replaces returns to its own, so no compound limits their chemical potentials. The Fermi level is in the middle of HSE06's gap, and each method has its own lowest charge there. The elements have r²SCAN's structures and magnetic orders in each method, but for weak moments and moves worth under 0.05 eV, and any change that r²SCAN found in a larger supercell is added in each. Unless it's noted otherwise, the r²SCAN and rev-vdW-DF2 values are VASP's, shifted by our DFT code's difference from it on single points in r²SCAN. The HSE06 value comes from the same code and supercells as its levels, with no dispersion forces. The rev-vdW-DF2 value comes from single points in VASP on r²SCAN's structures and spins, at each charge within 0.5 eV of the lowest in r²SCAN. HSE06's and rev-vdW-DF2's formation energies haven't been checked against measurements.", "r²SCAN+rVV10": {"program": "VASP, shifted towards our DFT code", "charge": 1, "energy_eV": 0.86}, "HSE06": {"program": "our DFT code", "charge": 1, "energy_eV": 0.57, "by_charge_with_fermi_level_at_valence_band_top_eV": {"+1": 0.06, "−1": 1.19}}, "rev-vdW-DF2": {"program": "VASP, shifted towards our DFT code", "charge": 1, "energy_eV": 0.93}, "agreement": {"on_the_sign": "they agree", "spread_eV": 0.36, "spread_as_percent_of_the_mean_size": 46}}, "explaining_quantities": {"about": "These are for the first supercell, and the charges that came out stable, except those whose energy is only an estimate. Each functional relaxes from the last one's structure, and stops once it's predicted to gain under 8 meV more (16 in r²SCAN, after its first step), so distances may be a few hundredths of an Å off its own minimum, or still the last one's. One k-point can split bonds that should be equal, by as much as 6% for a soft centre in a narrow gap, and so a splitting of that size doesn't show a real distortion. A guest's move off its site may be false too. Orbitals are Kohn–Sham ones at the supercell's one k-point, which misses the band edges, and count from that functional's own valence-band top with no correction for the cell's charge, so they aren't transition levels. The nearest atoms needn't all be bonded.", "host_band_edges_on_r²SCAN+rVV10's_structure_with_the_mean_potentials_aligned": {"r²SCAN+rVV10": {"valence_band_top_eV": 0.0, "conduction_band_bottom_eV": 0.74}, "HSE06": {"valence_band_top_eV": -0.15, "conduction_band_bottom_eV": 0.91}}, "host_static_permittivity_in_r²SCAN_principal_values": [13.2, 77.5, 100.7], "r²SCAN+rVV10": {"moments_and_shares": "within VASP's atomic spheres", "nearest_atoms_of_the_replaced_atom_Å": {"As": [2.4, 2.76, 2.76]}, "by_charge": {"+1": {"nearest_atoms_Å": {"As": [1.56, 2.88, 2.88]}, "guest_off_its_site_Å": 1.01, "largest_move_of_a_host_atom_Å": 0.17, "the_cell's_moment_μB": 0, "highest_filled_orbital": {"eV": -0.17, "percent_on_the_guest": 0}, "lowest_empty_orbital": {"eV": 1.01, "percent_on_the_guest": 0}}, "-1": {"nearest_atoms_Å": {"As": [1.55], "Se": [2.96, 2.96]}, "guest_off_its_site_Å": 1.07, "largest_move_of_a_host_atom_Å": 0.72, "the_cell's_moment_μB": 0, "highest_filled_orbital": {"eV": -0.16, "percent_on_the_guest": 0}, "lowest_empty_orbital": {"eV": 1.02, "percent_on_the_guest": 0}}}}, "HSE06": {"moments_and_shares": "Hirshfeld's and Voronoi's, in our DFT code", "nearest_atoms_of_the_replaced_atom_Å": {"As": [2.38, 2.76, 2.76]}, "by_charge": {"+1": {"nearest_atoms_Å": {"As": [1.55, 2.9, 2.9]}, "guest_off_its_site_Å": 1.01, "largest_move_of_a_host_atom_Å": 0.15, "the_cell's_moment_μB": 0, "highest_filled_orbital": {"eV": -0.2, "percent_on_the_guest": 0}, "lowest_empty_orbital": {"eV": 1.38, "percent_on_the_guest": 1}}, "-1": {"nearest_atoms_Å": {"As": [1.54], "Se": [2.96, 2.96]}, "guest_off_its_site_Å": 1.09, "largest_move_of_a_host_atom_Å": 0.75, "the_cell's_moment_μB": 0, "highest_filled_orbital": {"eV": -0.24, "percent_on_the_guest": 0}, "lowest_empty_orbital": {"eV": 1.39, "percent_on_the_guest": 1}}}}, "DD-RSH-CAM": {"moments_and_shares": "Hirshfeld's and Voronoi's, in our DFT code", "nearest_atoms_of_the_replaced_atom_Å": {"As": [2.39, 2.76, 2.76]}, "by_charge": {"+1": {"nearest_atoms_Å": {"As": [1.54, 2.9, 2.9]}, "guest_off_its_site_Å": 1.02, "largest_move_of_a_host_atom_Å": 0.16, "the_cell's_moment_μB": 0, "highest_filled_orbital": {"eV": -0.2, "percent_on_the_guest": 0}, "lowest_empty_orbital": {"eV": 1.28, "percent_on_the_guest": 1}}, "-1": {"nearest_atoms_Å": {"As": [1.54], "Se": [2.94, 2.94]}, "guest_off_its_site_Å": 1.1, "largest_move_of_a_host_atom_Å": 0.73, "the_cell's_moment_μB": 0, "highest_filled_orbital": {"eV": -0.21, "percent_on_the_guest": 0}, "lowest_empty_orbital": {"eV": 1.29, "percent_on_the_guest": 1}}}}}, "structure": {"host": {"relaxed_in": "r²SCAN+rVV10", "relaxed_by": "our DFT code", "cell": {"a": 13.681, "b": 3.733, "c": 9.505, "beta": 94.74}, "sites": [["As", "4i", 0.1153, 0, 0.4327], ["As", "4i", 0.2954, 0, 0.8623], ["Se", "4i", 0.131, 0, 0.966], ["Se", "4i", 0.2728, 0, 0.3345], ["Se", "4i", 0.4666, 0, 0.7111]], "starting_structure": "a measured one from the Crystallography Open Database"}, "defect_in_r²SCAN+rVV10": {"supercell_vectors_Å": [[-0.808, 0.0, 9.471], [6.841, -9.333, 0.016], [6.841, 9.333, 0.016]], "the_16_nearest_atoms_from_the_guest_by_charge_Å": {"+1": [["As", -1.39, 0.0, 0.71], ["As", 0.18, -1.83, -2.22], ["As", 0.18, 1.84, -2.21], ["Se", -2.25, -1.85, -0.68], ["Se", -2.25, 1.86, -0.68], ["Se", 0.18, 1.84, 2.82], ["Se", 0.18, -1.83, 2.82], ["As", 2.45, -1.87, 2.06], ["As", 2.45, 1.87, 2.06], ["Se", 1.0, -3.68, -0.21], ["Se", 1.0, 3.68, -0.21], ["Se", -0.67, 0.0, -3.85], ["As", -1.22, -3.7, 0.7], ["As", -1.22, 3.7, 0.7], ["Se", 2.57, -1.86, -3.14], ["Se", 2.57, 1.87, -3.14]], "-1": [["As", -1.4, 0.0, 0.66], ["Se", -2.18, 1.83, -0.82], ["Se", -2.19, -1.82, -0.82], ["As", 0.34, -1.88, -2.35], ["As", 0.35, 1.88, -2.34], ["As", 2.35, -1.28, 1.48], ["As", 2.35, 1.28, 1.48], ["Se", 0.29, 1.8, 2.63], ["Se", 0.3, -1.79, 2.63], ["Se", 1.02, -3.71, -0.36], ["Se", 1.02, 3.72, -0.37], ["As", -1.22, -3.68, 0.52], ["As", -1.22, 3.69, 0.52], ["Se", -0.51, 0.0, -4.04], ["As", 0.93, 0.0, 4.44], ["Se", 2.68, -1.9, -3.29]]}}}, "notes": {"on all the methods": ["Charges from +1 to −1 were calculated, in a supercell of 50 atoms whose images lie 9.5 Å apart. There, at one mean-value k-point, away from Γ, VASP relaxed 61 defect structures with PBEsol, and then, with r²SCAN+rVV10, the best at each charge that the defect held. A relaxation stops, often at its first step in the second functional, once it is predicted to gain under 4 meV more in the first or 8 meV in the second (16 after its first step), and that gain is counted. One that runs out of steps may have up to 50 meV left. The size correction (after Kumagai and Oba) uses a static permittivity of 13 to 101 by axis. Of the structures in PBEsol, 24 began from random distortions on the reported site, at charges of +1 and −1. Where PBEsol left other forms near the best there, the lowest few were relaxed in r²SCAN+rVV10 too. Last, two in PBEsol began from the best structure of a nearby charge. That stage found no clearly lower state that is counted. Since the first supercell's size can decide between close structures, one more of them, at a charge of −1, was relaxed in r²SCAN+rVV10 in a larger one too. No clearly lower state came of that. Each of three sites of Se had its own search through the charges. The numbers here are for the site Se2, on which the defect costs least in r²SCAN+rVV10, to within 0.05 eV, at a charge of −1.", "The levels on the other sites are only for information, and are from r²SCAN+rVV10's energies in the first supercell, counted from HSE06's valence-band top. On Se3 it costs 0.20 eV more in mid-gap, and has (+1/−1) at 0.67 eV. On Se1 it costs 0.25 eV more in mid-gap, and has (+1/−1) at 0.76 eV.", "Only the nearest neighbours are listed, so longer bonds may be left out.", "An element's sites are numbered in the order in which the structure lists them.", "Every value leaves out spin–orbit coupling, which in r²SCAN+rVV10 hardly changes the host's gap.", "The host was relaxed with its symmetry kept. On a coarser k-mesh that both codes took, VASP's gap with the supercell's PAW files differs from our DFT code's in HSE06 by −0.013 eV (−1.2%), and in DD-RSH-CAM by +0.009 eV (+0.9%).", "DD-RSH-CAM's share of exact exchange comes from the electronic permittivity in r²SCAN, and wasn't made self-consistent. Fitted to the screening in the random-phase approximation on r²SCAN's bands, its inverse range is 1.22 Å⁻¹.", "The search can still miss a lower structure. In 91 settled defects of a random sample, twelve further random starting structures at each charge that they held lowered the least energy at some Fermi level by over 0.1 eV in 11, in r²SCAN's first supercell. The median of those falls was 0.4 eV (17% of the gap), and the largest 1.9 eV. Counting unstable charges too, 27 of 424 states fell by over 0.1 eV. This record's values include no such further random structures.", "To scale any error here, 0.1 eV is 9.4% of this crystal's gap in HSE06. The tests and other runs of ours that the methods' notes cite mostly used earlier builds of the programs."], "on r²SCAN+rVV10": ["Aligned by the mean electrostatic potential, HSE06's valence-band top lies 0.15 eV below r²SCAN+rVV10's, and its conduction-band bottom 0.17 eV above r²SCAN+rVV10's, whose gap is 0.74 eV with the supercell's settings. Unless it is said below, a deep level stays put while those edges move, so its depth changes by that edge's shift.", "With r²SCAN+rVV10, VASP also relaxed the states that are stable or nearly so in a larger supercell, of 100 atoms whose images lie 13.7 Å apart, and corrected them likewise. That changed their energies by −0.03 eV at +1 and +0.26 eV at −1. In that cell they and the perfect crystal were last relaxed with four k-points in place of one, which by itself changed their energies by up to 0.03 eV. The results include those changes, while the structures are the first cell's. Any other charge takes the change of the nearest one that was repeated. Counting from the valence-band top, the first cell alone gave (+1/−1) at 0.44 eV. A still larger cell might move (+1/−1) and the formation energy by up to as much again, either way.", "The level (+1/−1) takes more than one electron at once (negative U), and there the charge 0 lies 0.47 eV higher by a hydrogen-like estimate.", "At a charge of +1, it has 3 As at 1.56 to 2.88 Å, where Se had 3 As at 2.42 to 2.75 Å, and lies 1.0 Å off the site. At a charge of −1, it has 1 As at 1.55 Å, where Se had 3 As at 2.42 to 2.75 Å (of which 2 As are now 3.02 Å away), and lies 1.1 Å off the site, and 2 As atoms have moved 0.7 Å towards the defect's site.", "H₂ is taken as no richer than at 1000 K and 1 bar, and all else is at 0 K.", "The chemical potentials rest on energies at 0 K in r²SCAN+rVV10, by our DFT code, of the elements, the host and any competing phases, each relaxed within its symmetry and searched for lower magnetic states in small cells. Those phases were picked from lists of known and predicted crystals by earlier calculations and learned potentials' estimates, so one may have been missed. Unmeasured cells that seem to be only the host with a little of the guest weren't counted.", "By these energies, which may misrank them, this crystal lies at least 14 meV per atom above another form of its formula. Competing phases that are at least four fifths that formula were raised by as much for that part of their atoms, or that difference would count many times over."], "on HSE06": ["Our DFT code then relaxed the perfect cell and two of the defect's structures in HSE06, on the same lattice but without dispersion forces. The perfect cell's atoms moved by up to 0.03 Å, which gained 0.09 eV, and the defect's structures were given the same moves beforehand. The valence-band top and the gap of 1.02 eV are HSE06's by our DFT code for the crystal's own cell, whose atoms were relaxed likewise, but on a k-mesh and with its symmetry kept. That narrowed the gap by 0.04 eV.", "At each structure's end our DFT code searched for a lower electronic state, with the net spin free. The atoms were held in that search, so it can miss a state that is lower only once they have moved. For the states that count it found none more than 0.03 eV lower.", "With r²SCAN+rVV10, VASP also relaxed the states that are stable or nearly so in a larger supercell, of 100 atoms whose images lie 13.7 Å apart, and corrected them likewise. That changed their energies by −0.03 eV at +1 and +0.26 eV at −1. In that cell they and the perfect crystal were last relaxed with four k-points in place of one, which by itself changed their energies by up to 0.03 eV. HSE06 wasn't run in that cell, and its energies at those charges are given the same changes. A still larger cell might move a level by up to as much again, either way. Any other charge takes the change of the nearest one that was repeated.", "As the Fermi level rises through the gap, the defect's charge goes from +1 to −1. (+1/−1) lies 0.56 eV above the valence-band top and 0.46 eV below the conduction-band bottom. It takes more than one electron at once (negative U), and there the charge 0 lies 0.46 eV higher by a hydrogen-like estimate.", "Counting from the valence-band top, the study from r²SCAN+rVV10's energies, in HSE06's gap of 1.06 eV on r²SCAN's structure, has (+1/−1) at 0.59 eV.", "At a charge of +1, it has 3 As at 1.55 to 2.90 Å, where Se had 3 As at 2.40 to 2.75 Å, and lies 1.0 Å off the site. At a charge of −1, it has 1 As at 1.54 Å, where Se had 3 As at 2.40 to 2.75 Å (of which 2 As are now 3.10 Å away), and lies 1.1 Å off the site, and 2 As atoms have moved 0.8 Å towards the defect's site.", "The defect's own relaxation in HSE06 gained 0.03 eV at +1 and 0.10 eV at −1."], "on DD-RSH-CAM": ["Our DFT code then relaxed the perfect cell and two of the defect's structures in DD-RSH-CAM, on the same lattice but without dispersion forces. The perfect cell's atoms moved by up to 0.02 Å, which gained 0.05 eV, and the defect's structures were given the same moves beforehand. The valence-band top and the gap of 0.94 eV are DD-RSH-CAM's by our DFT code for the crystal's own cell, whose atoms were relaxed likewise, but on a k-mesh and with its symmetry kept. That narrowed the gap by 0.02 eV. DD-RSH-CAM's share of exact exchange falls from 100% at short range to 6% at long range, which is the inverse of the crystal's electronic permittivity, and is half way between at 0.4 Å.", "At each structure's end our DFT code searched for a lower electronic state, with the net spin free. The atoms were held in that search, so it can miss a state that is lower only once they have moved. For the states that count it found none more than 0.03 eV lower.", "With r²SCAN+rVV10, VASP also relaxed the states that are stable or nearly so in a larger supercell, of 100 atoms whose images lie 13.7 Å apart, and corrected them likewise. That changed their energies by −0.03 eV at +1 and +0.26 eV at −1. In that cell they and the perfect crystal were last relaxed with four k-points in place of one, which by itself changed their energies by up to 0.03 eV. DD-RSH-CAM wasn't run in that cell, and its energies at those charges are given the same changes. A still larger cell might move a level by up to as much again, either way. Any other charge takes the change of the nearest one that was repeated.", "As the Fermi level rises through the gap, the defect's charge goes from +1 to −1. (+1/−1) lies 0.57 eV above the valence-band top and 0.36 eV below the conduction-band bottom. It takes more than one electron at once (negative U), and there the charge 0 lies 0.36 eV higher by a hydrogen-like estimate.", "Counting from the valence-band top, the study from r²SCAN+rVV10's energies, in HSE06's gap of 1.1 eV, has (+1/−1) at 0.59 eV. That puts (+1/−1) 0.47 eV below HSE06's conduction-band bottom.", "At a charge of +1, it has 3 As at 1.54 to 2.90 Å, where Se had 3 As at 2.41 to 2.75 Å, and lies 1.0 Å off the site. At a charge of −1, it has 1 As at 1.54 Å, where Se had 3 As at 2.41 to 2.75 Å (of which 2 As are now 3.07 Å away), and lies 1.1 Å off the site, and 2 As atoms have moved 0.7 Å towards the defect's site.", "The defect's own relaxation in DD-RSH-CAM gained 0.02 eV at +1 and 0.04 eV at −1."]}, "run_times": ["HSE06 single point, with a search for lower states, in our DFT code (50 atoms): 514 s on 8 vCPUs (Intel Xeon).", "HSE06 relaxation, with a search for lower states, in our DFT code, 4 runs (50 atoms): 443 to 1,461 s each on 8 vCPUs (AMD EPYC, Intel Xeon).", "HSE06 band edges of the host in our DFT code, 2 runs (10 atoms): 150 to 158 s each on 16 vCPUs (Intel Xeon).", "HSE06 relaxation of the host's own cell in our DFT code (10 atoms): 69 s on 8 vCPUs (AMD EPYC).", "DD-RSH-CAM single point, with a search for lower states, in our DFT code (50 atoms): 748 s on 8 vCPUs (Intel Xeon).", "DD-RSH-CAM relaxation, with a search for lower states, in our DFT code, 3 runs (50 atoms): 973 to 1,747 s each on 8 vCPUs (Intel Xeon).", "DD-RSH-CAM band edges of the host in our DFT code, 2 runs (10 atoms): 72 to 208 s each on 16 vCPUs (AMD EPYC, Intel Xeon).", "DD-RSH-CAM relaxation of the host's own cell in our DFT code (10 atoms): 66 s on 8 vCPUs (AMD EPYC).", "HSE06 single point of a reference in our DFT code, 2 runs (2 to 3 atoms): 5 to 26 s each on 8 vCPUs (AMD EPYC).", "r²SCAN+rVV10 single point, with a search for lower states, in our DFT code, 3 runs (50 atoms): 47 to 82 s each on 8 vCPUs (AMD EPYC, Intel Xeon).", "r²SCAN+rVV10 single point of a reference in our DFT code, 2 runs (2 to 3 atoms): 4 to 6 s each on 8 vCPUs (AMD EPYC, Intel Xeon)."]}